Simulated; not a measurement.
{"formula": "Li3As", "space_group": "P6_3/mmc", "property": "Seebeck coefficient against doping and temperature", "of": {"carriers": "holes"}, "method": {"name": "Boltzmann equation at a constant relaxation time, on r²SCAN's bands with spin–orbit coupling", "program": "The DFT code and BoltzTraP2 26.3.1", "known_error": "In our tests on 18 doped crystals with gaps under 1 eV in r²SCAN, it missed 76 measured coefficients by 24 μV/K in the median, and nine in ten by under 100."}, "notes": ["BoltzTraP2 interpolated the bands from 99 k-points that symmetry leaves distinct, and misses further points near the edges by about 2 meV.", "Each mass is that of one parabolic band with as many holes and the same conductivity or Seebeck coefficient. Those are of the holes alone, and count the undoped crystal's own among them.", "The values without an axis are for grains of all orientations side by side.", "While one sign of carrier conducts, the coefficient depends on how the relaxation time changes with energy, and not on its length. The second set of values has scattering in proportion to the density of states, which in doped crystals missed measurements by more, nearly always falling short, and sometimes had the wrong sign.", "Doping only moves the Fermi level in the static crystal's bands, which is crude at 10²¹ per cm³. Phonon drag and polarons are left out, and whether the crystal can be so doped or so heated isn't calculated."], "caution": "Some of these results are doubtful; see the notes after them.", "values": {"net_doping_per_cm3": [1e+18, 1e+19, 1e+20, 1e+21], "seebeck_coefficient_microvolt_per_K": {"300 K": [457, 266, 120, 48], "600 K": [590, 394, 218, 91], "900 K": [570, 471, 283, 127]}, "seebeck_coefficient_with_scattering_by_density_of_states_microvolt_per_K": {"300 K": [382, 193, 56, 27], "600 K": [496, 301, 132, 51], "900 K": [323, 371, 193, 73]}, "seebeck_coefficient_by_axis_microvolt_per_K": {"a": {"300 K": [453, 262, 116, 50], "600 K": [587, 392, 218, 94], "900 K": [602, 472, 285, 130]}, "c": {"300 K": [487, 295, 139, 32], "600 K": [606, 409, 224, 67], "900 K": [394, 463, 273, 104]}}, "conductivity_over_relaxation_time_1e18_per_ohm_m_s": {"300 K": [0.039, 0.37, 3.1, 30], "600 K": [0.032, 0.32, 3.0, 29], "900 K": [0.033, 0.3, 3.0, 29]}, "conductivity_over_relaxation_time_by_axis_1e18_per_ohm_m_s": {"a": {"300 K": [0.052, 0.5, 4.0, 39], "600 K": [0.042, 0.41, 3.9, 38], "900 K": [0.042, 0.39, 3.9, 38]}, "c": {"300 K": [0.012, 0.12, 1.2, 12], "600 K": [0.013, 0.13, 1.3, 11], "900 K": [0.015, 0.12, 1.2, 10]}}, "undoped_seebeck_coefficient_microvolt_per_K": {"600 K": -428, "900 K": -302}, "undoped_seebeck_coefficient_with_scattering_by_density_of_states_microvolt_per_K": {"600 K": -688, "900 K": -514}, "undoped_seebeck_coefficient_by_axis_microvolt_per_K": {"a": {"600 K": -251, "900 K": -171}, "c": {"600 K": -768, "900 K": -549}}, "undoped_conductivity_over_relaxation_time_1e18_per_ohm_m_s": {"600 K": 0.00042, "900 K": 0.018}, "undoped_conductivity_over_relaxation_time_by_axis_1e18_per_ohm_m_s": {"a": {"600 K": 0.00041, "900 K": 0.018}, "c": {"600 K": 0.00043, "900 K": 0.019}}, "undoped_carriers_of_each_sign_per_cm3": {"600 K": 3500000000000000.0, "900 K": 1.6e+17}, "fermi_level_below_the_valence_band_top_eV": {"300 K": [-0.07, -0.01, 0.08, 0.3], "600 K": [-0.21, -0.09, 0.05, 0.29], "900 K": [-0.38, -0.2, -0.01, 0.27]}, "conductivity_mass_in_electron_masses": {"300 K": [0.73, 0.75, 0.91, 0.95], "600 K": [0.88, 0.89, 0.93, 0.96], "900 K": [0.93, 0.93, 0.95, 0.97]}, "seebeck_mass_in_electron_masses": {"300 K": [0.75, 0.77, 0.97, 1.6], "600 K": [1.1, 1.1, 1.2, 1.6], "900 K": [1.3, 1.3, 1.4, 1.6]}, "highest_power_factor_over_relaxation_time_1e10_W_per_m_K2_s": {"300 K": 7.5, "600 K": 24, "900 K": 46}, "doping_at_that_power_factor_per_cm3": {"300 K": 6e+20, "600 K": 8e+20, "900 K": 1e+21}, "seebeck_coefficient_at_that_power_factor_microvolt_per_K": {"300 K": 65, "600 K": 100, "900 K": 127}, "with_a_coefficient_of_at_least_100_microvolt_per_K": {"highest_power_factor_over_relaxation_time_1e10_W_per_m_K2_s": {"300 K": 5.2}, "doping_at_that_power_factor_per_cm3": {"300 K": 2e+20}, "seebeck_coefficient_at_that_power_factor_microvolt_per_K": {"300 K": 100}}, "gap_of_these_bands_eV": 0.96}, "structure": {"cell": {"a": 4.353, "c": 7.772}, "sites": [["Li", "2b", 0, 0, 0.25], ["Li", "4f", "1/3", "2/3", 0.5848], ["As", "2c", "1/3", "2/3", 0.25]], "relaxed_in": "r²SCAN", "starting_structure": "a measured one from the Crystallography Open Database"}, "ground_state": {"method": "r²SCAN", "program": "dft", "energy_above_hull_meV_per_atom": 0, "magnetic_order": "none"}, "notes_on_the_results": {"notes": ["The undoped crystal's own electrons and holes change the coefficient by 10 μV/K or more up to 10¹⁸ per cm³ at 900 K, and the second set's often at heavier doping and lower temperature too. Those values hang on the gap, and on giving electrons and holes the same relaxation time. r²SCAN usually makes a gap too narrow. HSE06 gives these bands a gap of 1.08 eV.", "The bands have a gap of 0.96 eV, against a gap of 1.05 eV without spin–orbit coupling.", "Within 0.3 eV of their top, the valence bands have maxima at Γ (one valley) and at Γ (one valley, 0.15 eV lower).", "The undoped values hang on the gap, and the coefficient above all on the assumption that electrons and holes have the same relaxation time. At 600 K they hold only for a perfect crystal, since a real one's defects can outnumber so few carriers. At 300 K the gap is too wide for the sums to give them.", "The highest power factor is sought among the dopings of 10¹⁷ to 10²¹ per cm³ that give the coefficient the carriers' own sign, and leave the Fermi level within 0.5 eV of the gap. At 900 K it is still rising at one of those limits. At 300 K its coefficient is under 100 μV/K in size, so the carriers' own conduction of heat would leave a poor thermoelectric.", "The remaining notes are on the crystal's structure and ground state.", "Learned potentials relaxed some other structures of this formula and put them higher, and DFT didn't calculate them, so one may still be lower.", "At its size, the gap in r²SCAN is typically 20 to 40% too narrow, by our tests, and can be under half the real one."]}, "run_times": {"this_property": ["r²SCAN+SOC single point with band energies, 2 runs (8 atoms, 81 k-points): 6 s (bands at 36 k-points) and 7 s (bands at 80 k-points) on 16 vCPUs (AMD EPYC).", "r²SCAN+SOC single point with band energies (8 atoms, 81 k-points, bands at 23 k-points): 8 s on 4 vCPUs (AMD EPYC).", "BoltzTraP2, band interpolation and Boltzmann transport (8 atoms, 6 bands, 99 irreducible k-points): 6 s on 4 vCPUs (AMD EPYC).", "BoltzTraP2, band interpolation and search for valleys (8 atoms, 6 bands, 99 irreducible k-points): 3 s on 4 vCPUs (AMD EPYC).", "Together these used 4.6 vCPU-minutes."]}}